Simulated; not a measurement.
{"formula": "KZn2Cl5", "space_group": "P2_1/m", "property": "band gap", "method": {"name": "HSE06, without phonons or spin–orbit coupling, but for the values that name the coupling", "program": "dft"}, "structure": {"cell": {"a": 6.206, "b": 10.357, "c": 7.252, "beta": 93.95}, "sites": [["K", "2e", 0.0001, 0.25, 0.1047], ["Zn", "4f", 0.4715, 0.0679, 0.6951], ["Cl", "2e", 0.679, 0.25, 0.7398], ["Cl", "4f", 0.2327, 0.0267, 0.8951], ["Cl", "4f", 0.29, 0.0828, 0.3999]], "relaxed_in": "r²SCAN+rVV10", "starting_structure": "a calculated one from the Alexandria database"}, "values": {"band_gap_eV": 5.72, "gap_type": "direct", "valence_top_at": "Γ", "conduction_bottom_at": "Γ", "least_direct_gap_eV": 5.72, "band_gap_with_spin_orbit_eV": 5.71}, "ground_state": {"method": "r²SCAN+rVV10", "program": "dft", "energy_above_hull_meV_per_atom": 36, "band_gap_eV": 4.82, "magnetic_order": "none"}, "notes_on_the_results": {"notes": ["The gap with spin–orbit coupling is HSE06's, less the 0.01 eV that the coupling takes from the gap in r²SCAN on this structure."], "on_the_method": {"known_error": "In our tests on ten ionic halides to which it gave 4 to 6 eV, HSE06 was 1.1 to 2.6 eV narrower than the measured band gap."}}, "run_times": {"this_property": ["HSE06 single point with band energies (16 atoms, 12 k-points, bands at 6 k-points): 35 s on 16 vCPUs (Intel Xeon).", "r²SCAN single point (16 atoms, 24 k-points): 8 s on 4 vCPUs (Intel Xeon).", "r²SCAN single point (16 atoms, 90 k-points): 12 s on 16 vCPUs (Intel Xeon).", "r²SCAN single point with band energies (16 atoms, 24 k-points, bands at 75 k-points): 9 s on 16 vCPUs (AMD EPYC).", "r²SCAN single point with band energies (16 atoms, 24 k-points, bands at 20 k-points): 31 s on 4 vCPUs (Intel Xeon).", "r²SCAN+SOC single point with band energies (16 atoms, 24 k-points, with a search for the band edges over many further k-points): 22 s on 16 vCPUs (Intel Xeon).", "Together these used 23 vCPU-minutes.", "Of these, the runs added for a study of the band edges with spin–orbit coupling (methods run: r²SCAN, r²SCAN+SOC) used 14 vCPU-minutes.", "A calculation may also rest on runs that weren't added for it."]}}